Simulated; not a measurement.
{"formula": "Ho2Si4CN6", "space_group": "P2_1/c", "property": "electric field gradients and quadrupole couplings", "method": {"name": "r²SCAN", "program": "our DFT code", "known_error": "In our tests on 74 crystals, 83 quadrupole couplings of various elements lay typically 10% from the measured ones, and within 25% four times in five, though small ones can be far off."}, "notes": ["The gradients are for atoms at rest. Vzz is the tensor's principal value of largest size. A coupling is the size of eQVzz/h, for the isotope's tabulated quadrupole moment Q (Stone, IAEA, INDC(NDS)-0833, 2021). A site's number counts its element's sites in the structure's order.", "Any hyperfine field from the 4f moments of Ho is left out.", "The remaining notes are on the crystal's structure and ground state.", "Ho is calculated as trivalent, with its 4f electrons held in the core, so their moment and levels are left out. Its PAW file is pslibrary's, regenerated with an added f projector that was set by agreement with VASP.", "The gap in r²SCAN is usually too narrow, but the 4f levels that are left out, above all Pr's and Tb's, can really lie inside a wide gap, and make the real one narrower still."], "caution": "Some of these results are doubtful; see the notes after them.", "values": {"sites": {"Ho1": {"Vzz_1e21_V_per_m2": null}, "Ho2": {"Vzz_1e21_V_per_m2": null}, "Si1": {"Vzz_1e21_V_per_m2": 1.15, "asymmetry": 0.18}, "Si2": {"Vzz_1e21_V_per_m2": 1.04, "asymmetry": 0.54}, "Si3": {"Vzz_1e21_V_per_m2": -0.61, "asymmetry": 0.55}, "Si4": {"Vzz_1e21_V_per_m2": -1.33, "asymmetry": 0.64}, "C": {"Vzz_1e21_V_per_m2": 0.28, "asymmetry": 0.57}, "N1": {"Vzz_1e21_V_per_m2": 2.09, "asymmetry": 0.44, "Vzz_axis": "at 38° to its shortest bond (to Si)", "isotope": "14N", "quadrupole_coupling_size_MHz": 1.03, "highest_NQR_line_MHz": 0.887}, "N2": {"Vzz_1e21_V_per_m2": 1.94, "asymmetry": 0.8, "Vzz_axis": "at 43° to its shortest bond (to Si)", "isotope": "14N", "quadrupole_coupling_size_MHz": 0.96, "highest_NQR_line_MHz": 0.912}, "N3": {"Vzz_1e21_V_per_m2": 2.06, "asymmetry": 0.49, "Vzz_axis": "at 39° to its shortest bond (to Si)", "isotope": "14N", "quadrupole_coupling_size_MHz": 1.02, "highest_NQR_line_MHz": 0.888}, "N4": {"Vzz_1e21_V_per_m2": 1.53, "asymmetry": 0.9, "Vzz_axis": "at 33° to its shortest bond (to Si)", "isotope": "14N", "quadrupole_coupling_size_MHz": 0.758, "highest_NQR_line_MHz": 0.74}, "N5": {"Vzz_1e21_V_per_m2": 2.27, "asymmetry": 0.28, "Vzz_axis": "at 43° to its shortest bond (to Si)", "isotope": "14N", "quadrupole_coupling_size_MHz": 1.12, "highest_NQR_line_MHz": 0.921}, "N6": {"Vzz_1e21_V_per_m2": 1.77, "asymmetry": 0.84, "Vzz_axis": "at 28° to its shortest bond (to Si)", "isotope": "14N", "quadrupole_coupling_size_MHz": 0.873, "highest_NQR_line_MHz": 0.84}}}, "structure": {"cell": {"a": 5.901, "b": 9.9, "c": 11.839, "beta": 119.6}, "sites": [["Ho", "4e", 0.1552, 0.0877, 0.4175], ["Ho", "4e", 0.1707, 0.0669, 0.9057], ["Si", "4e", 0.1786, 0.2269, 0.6589], ["Si", "4e", 0.2974, 0.7046, 0.8234], ["Si", "4e", 0.3354, 0.7124, 0.5792], ["Si", "4e", 0.4957, 0.521, 0.2502], ["C", "4e", 0.475, 0.7089, 0.247], ["N", "4e", 0.0056, 0.2099, 0.0014], ["N", "4e", 0.021, 0.2388, 0.2466], ["N", "4e", 0.2023, 0.0532, 0.6362], ["N", "4e", 0.2561, 0.5348, 0.7769], ["N", "4e", 0.4409, 0.5445, 0.6009], ["N", "4e", 0.4598, 0.7126, 0.9902]], "relaxed_in": "r²SCAN", "starting_structure": "a calculated one from the Materials Project"}, "ground_state": {"method": "r²SCAN", "program": "our DFT code", "energy_above_hull_meV_per_atom": 0, "magnetic_order_without_4f_moments": "none"}, "notes_on_the_results": {"notes": ["In 10²¹ V/m², Vzz comes out as +30.4 (asymmetry 0.35) at Ho1 and +31.6 (asymmetry 0.98) at Ho2. That isn't given as a value, since the 4f electrons are frozen as a round shell, which leaves out their own gradient.", "By Löwdin's projections, N1's p orbital along the axis of Vzz holds 1.42 electrons, and the two across it 1.54 each on average; N3's p orbital along the axis of Vzz holds 1.43 electrons, and the two across it 1.55 each on average; N5's p orbital along the axis of Vzz holds 1.43 electrons, and the two across it 1.54 each on average. These counts move charge from anions to cations, so they compare only between sites with like neighbours, and to about 0.03 electron. In our tests an imbalance of under 0.2 electron followed the gradient poorly.", "Where the asymmetry is near 1, Vzz's sign and axis say little."]}, "run_times": {"this_property": ["Our DFT code, r²SCAN single point with electric field gradients (52 atoms, 72 k-points): 26 s on 16 vCPUs (AMD EPYC).", "Our DFT code, r²SCAN single point (52 atoms, 72 k-points): 32 s on 16 vCPUs (AMD EPYC).", "Together these used 15 vCPU-minutes."]}}